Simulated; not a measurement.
{"formula": "ZrNI", "space_group": "R-3m", "property": "lattice thermal conductivity", "of": {"temperature_K": 600}, "method": {"name": "the phonons' Boltzmann equation with three-phonon, four-phonon and isotope scattering, and wave-like tunnelling between branches, on forces from r²SCAN+rVV10", "program": "The DFT code, phono3py 4.13 and FourPhonon 1.3, with our own scripts for the force constants", "known_error": "In our test of r²SCAN+rVV10 near 300 K on 14 crystals of layers or chains, and none of molecules, it was typically a factor of 1.4 from the measured value, and mostly too high."}, "notes": ["The crystal is taken as perfectly ordered, and any mixing of its elements on one kind of site, as in a solid solution, would usually lower the conductivity, and greatly if their masses differ widely.", "The conductivity is a mean over directions, for the perfect lattice as it is at 0 K, whether or not that survives to this temperature.", "The force constants were fitted to the forces in 124 randomly displaced supercells, with Born charges found by perturbation theory with r²SCAN.", "Across weak bonds the value is the least sure: in three layered crystals, other random supercells moved it by 11 to 24%, and the ratio of the best direction to the worst by up to 37%.", "The strongest bonds set the cubic forces' share, which says little of a loosely held atom.", "The carriers' medians are weighted by the heat that each mode carries, and that of the free path needn't be the product of the other two. These medians follow whichever modes still carry the heat, so more scattering can raise them.", "The carriers' speed along a direction is only its part that way, and the figures that name no direction are of the mean.", "Branches are counted from the lowest at each wavevector.", "The phonons' mesh has 2,025 wavevectors, and a listed mode's share of the heat is that of all its equivalent wavevectors together. The modes nearest Γ also stand for the longer waves that the mesh misses, so their shares, and those of the lowest frequencies, depend on the mesh.", "Tunnelling between branches is in the conductivity, and is left out of the shares of the heat and of the medians.", "Wavevectors q are in the reciprocal axes of the conventional cell.", "The values leave out spin–orbit coupling.", "The remaining notes are on the crystal's structure and ground state.", "A real form can lie above another if it is made at high pressure or temperature. DFT can also misrank two forms, as r²SCAN puts rutile above anatase, and hcp Co above bcc.", "With spin–orbit coupling a gap in r²SCAN+rVV10 is usually too narrow, so it needn't be nearer the real one than the gap without."], "caution": "Some of these results are doubtful; see the notes after them.", "structure": {"cell": {"a": 3.724, "c": 31.555}, "sites": [["Zr", "6c", 0, 0, 0.207], ["N", "6c", 0, 0, 0.1392], ["I", "6c", 0, 0, 0.3899]], "relaxed_in": "r²SCAN+rVV10", "starting_structure": "a calculated one from the Materials Project"}, "values": {"conductivity_W_per_m_K": 5.2, "conductivity_by_axis_W_per_m_K": {"a": 7.4, "b": 7.4, "c": 0.83}, "isotopically_pure_conductivity_W_per_m_K": 5.2, "conductivity_in_100_nm_grains_W_per_m_K": 3.7, "conductivity_by_axis_within_one_100_nm_grain_W_per_m_K": {"a": 5.4, "b": 5.4, "c": 0.39}, "frequency_below_which_heat_is_carried_in_100_nm_grains_cm-1": {"50%": 74, "90%": 164}, "percent_of_heat_by_the_lowest_three_branches_in_100_nm_grains": 61, "lattice_thermal_diffusivity_mm2_per_s": 2.8, "isochoric_heat_capacity_MJ_per_m3_K": 1.87, "heat_carriers": {"median_free_path_nm": 33, "median_speed_km_per_s": 2.6, "median_lifetime_ps": 10, "percent_of_heat_capacity_that_carries_half_the_heat": 1.7}, "heat_carriers_along_the_best_direction": {"median_speed_km_per_s": 2.2, "median_lifetime_ps": 9.6, "percent_of_heat_capacity_that_carries_half_the_heat": 1.2}, "heat_carriers_along_the_worst_direction": {"median_speed_km_per_s": 1.7, "median_lifetime_ps": 61, "percent_of_heat_capacity_that_carries_half_the_heat": 0.04}, "frequency_below_which_heat_is_carried_cm-1": {"50%": 59, "90%": 145}, "percent_of_heat_by_frequency_cm-1": {"0 to 25": 17, "25 to 50": 26, "50 to 75": 20, "75 to 100": 11, "100 to 125": 11, "125 to 150": 6, "150 to 175": 3, "175 to 200": 1, "200 to 225": 1, "over 225": 5}, "percent_of_heat_by_branch": {"1": 23, "2": 21, "3": 27, "4": 3, "5": 6, "6": 4, "7 to 18": 16}, "modes_that_carry_the_most_heat": [{"branch": 3, "at": "q = (1/15, 0, 0)", "equivalent_wavevectors": 6, "frequency_cm-1": 35, "speed_km_per_s": 5.0, "lifetime_ps": 23, "percent_of_heat": 2.5}, {"branch": 2, "at": "q = (1/15, 0, 0)", "equivalent_wavevectors": 6, "frequency_cm-1": 20, "speed_km_per_s": 2.9, "lifetime_ps": 58, "percent_of_heat": 2.1}, {"branch": 3, "at": "q = (1/15, 0, 1/3)", "equivalent_wavevectors": 6, "frequency_cm-1": 36, "speed_km_per_s": 4.9, "lifetime_ps": 23, "percent_of_heat": 2.0}, {"branch": 3, "at": "q = (0, 1/15, 1/3)", "equivalent_wavevectors": 6, "frequency_cm-1": 35, "speed_km_per_s": 4.9, "lifetime_ps": 23, "percent_of_heat": 1.9}, {"branch": 3, "at": "q = (0, 0, 1/3)", "equivalent_wavevectors": 2, "frequency_cm-1": 10, "speed_km_per_s": 2.8, "lifetime_ps": 380, "percent_of_heat": 1.9}, {"branch": 1, "at": "q = (1/15, 0, 0)", "equivalent_wavevectors": 6, "frequency_cm-1": 13, "speed_km_per_s": 2.4, "lifetime_ps": 72, "percent_of_heat": 1.8}, {"branch": 2, "at": "q = (0, 1/15, 1/3)", "equivalent_wavevectors": 6, "frequency_cm-1": 21, "speed_km_per_s": 2.8, "lifetime_ps": 57, "percent_of_heat": 1.6}, {"branch": 2, "at": "q = (1/15, 0, 1/3)", "equivalent_wavevectors": 6, "frequency_cm-1": 20, "speed_km_per_s": 2.8, "lifetime_ps": 54, "percent_of_heat": 1.5}], "heat_capacity_weighted_anharmonic_linewidth_percent_of_frequency": 3.0, "cubic_forces_at_classical_thermal_displacements_percent_of_harmonic": 18, "four_phonon_percent_of_heat_carrying_phonons_scattering": 8, "tunnelling_percent_of_conductivity": 3}, "ground_state": {"method": "r²SCAN+rVV10", "program": "dft", "energy_above_hull_meV_per_atom": 13, "magnetic_order": "none"}, "notes_on_the_results": {"notes": ["The conductivity would be 12% higher without four-phonon scattering, and 6% lower in the relaxation-time approximation.", "Our own correction for the longest sound waves, which phono3py's mesh samples poorly, gives 8% of the conductivity.", "The grains' walls are taken to scatter every phonon. The conductivity in grains includes 0.13 W/(m K) of tunnelling, which was calculated again with the walls' scattering added to the modes' widths. The values by axis within one grain include tunnelling.", "By the fitted force constants, the lowest optical mode at Γ is 65 cm⁻¹, moving the atoms mostly perpendicular to c, with 97% of its kinetic energy on I; and the lowest mode of the waves that double the cell, at q = (0, 0, 3/2), is 13 cm⁻¹, moving the atoms mostly perpendicular to c, with 54% of its kinetic energy on I and 40% on Zr. Under 40 cm⁻¹ the fit can be off by tens of cm⁻¹, and can hide a weak instability. A mode can be low because its atoms are heavy, so these shares needn't show which atom is held most loosely.", "A separate calculation of its harmonic spectrum, by frozen waves, found no imaginary mode at its own wavevectors.", "The remaining notes are on the crystal's structure and ground state.", "The crystal lies 13 meV per atom above another structure of this formula, one from the Materials Project in space group Pmmn.", "At its size, the gap in r²SCAN+rVV10 is typically 20 to 40% too narrow, by our tests, and can be under half the real one."]}, "run_times": {"this_property": ["Drawing of randomly displaced supercells: 2 s on 4 vCPUs (AMD EPYC).", "r²SCAN+rVV10 single point, 92 runs: from 5 s (24 atoms, 18 k-points) to 17 s (30 atoms, 24 k-points) on 16 vCPUs (AMD EPYC), summing to 15 min.", "r²SCAN+rVV10 single point, 36 runs: from 12 s (18 atoms, 18 k-points) to 23 s (24 atoms, 15 k-points) on 4 vCPUs (AMD EPYC), summing to 9.8 min.", "r²SCAN DFPT permittivity and Born charges with their ground state (6 atoms, 128 k-points, further k-points of its own for the field's response): 45 s on 4 vCPUs (AMD EPYC).", "phono3py and FourPhonon, phonon Boltzmann transport with three-phonon scattering and randomly sampled four-phonon processes, after a fit of force constants to given forces (6 atoms, 2,025 three-phonon q-points): 2.5 min on 16 vCPUs (AMD EPYC).", "Together these used 5.3 vCPU-hours."]}}